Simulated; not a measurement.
{"formula": "TeCl4", "space_group": "C2/c", "property": "relaxed structure and ground state", "method": {"name": "vdW-DF2", "program": "VASP 6.6.1", "in_general": "The crystal is relaxed with density functional theory in VASP, a plane-wave PAW code, using vdW-DF2, a nonlocal van der Waals functional, with spin. DFT starts from a learned potential's guess (PET-MAD or PET-OMat) where that lies near the starting structure, and from the starting structure too where the guess goes far. A few collinear magnetic orders are tried wherever a moment survives, and the relaxation keeps the starting symmetry unless such an order lowers it. All this is at 0 K, for perfectly ordered crystals, without zero-point energy, spin–orbit coupling or a Hubbard U. VASP gives the energies, forces and stresses, and our own optimiser moves the atoms and the cell, with the stress corrected for the finite cutoff."}, "values": {"volume_Å3_per_atom": 31.69, "density_g_per_cm3": 2.82, "formation_energy_eV_per_atom": -0.779, "band_gap_eV": 2.81, "least_direct_gap_eV": 2.84, "magnetic_order": "none"}, "structure": {"cell": {"a": 17.229, "b": 10.719, "c": 15.381, "beta": 116.8}, "sites": [["Te", "8f", 0.0021, 0.2297, 0.3957], ["Te", "8f", 0.1461, 0.4726, 0.8217], ["Cl", "8f", 0.0011, 0.4912, 0.8786], ["Cl", "8f", 0.0001, 0.0052, 0.3763], ["Cl", "8f", 0.1128, 0.2423, 0.0556], ["Cl", "8f", 0.1208, 0.2385, 0.5581], ["Cl", "8f", 0.1318, 0.2485, 0.3157], ["Cl", "8f", 0.1335, 0.2467, 0.8124], ["Cl", "8f", 0.2484, 0.489, 0.7543], ["Cl", "8f", 0.2499, 0.4813, 0.9924]], "relaxed_in": "vdW-DF2", "starting_structure": "a measured one from the Crystallography Open Database", "before_relaxation": {"space_group": "C2/c", "cell": {"a": 17.076, "b": 10.404, "c": 15.252, "beta": 116.82}, "sites": [["Te", "8f", 0.0026, 0.233, 0.3911], ["Te", "8f", 0.1421, 0.4726, 0.819], ["Cl", "8f", 0.0004, 0.4872, 0.8784], ["Cl", "8f", 0.0009, 0.0115, 0.3774], ["Cl", "8f", 0.1064, 0.2408, 0.0585], ["Cl", "8f", 0.1166, 0.2384, 0.5472], ["Cl", "8f", 0.1334, 0.2482, 0.3156], ["Cl", "8f", 0.1339, 0.2503, 0.8107], ["Cl", "8f", 0.2426, 0.4855, 0.7566], ["Cl", "8f", 0.2451, 0.4745, 0.9826]]}}, "measured": ["Measured at an unlisted temperature: a = 17.076 Å, b = 10.404 Å, c = 15.252 Å and β = 116.82° (Buss and Krebs, Inorganic Chemistry 10, 2795, 1971; COD 4344202). The relaxed volume is 4.8% larger. In the measured cell, the relaxed fractional coordinates put every atom within 0.16 Å of its measured place. One Te atom's 3 nearest Cl in the measured crystal lie at a mean of 2.31 Å, and in the relaxed one the same atoms lie at a mean of 2.42 Å. Either the calculation or the measurement may be at fault, since published coordinates are often much less sure than the cell."], "notes_on_the_results": {"notes": ["Relaxed TeCl₄: space group C2/c, 40 atoms in the primitive cell, 31.69 Å³ per atom, 2.82 g/cm³", "Neighbours: Te1 and Te2 have 6 Cl (3 at 2.41 to 2.43 and 3 at 2.99 to 3.03 Å) [TeCl₃ trigonal pyramid]. Cl1 and Cl5 have 3 Te at 2.99 to 3.03 Å. Cl2, Cl3, Cl4, Cl6, Cl7 and Cl8 have 1 Te at 2.41 to 2.43 Å.", "The strongest bonds, judged by their lengths, form separate Te₄Cl₁₆ groups, and the shortest contact between those is Cl–Cl at 3.67 Å.", "Formation energy: −0.779 eV per atom, from trigonal Te (space group P3_121) and Cl₂ molecules.", "Magnetism: no moments survive from a start with parallel spins.", "Band gap (vdW-DF2): 2.81 eV, indirect, from a point near k = (0.83, 0, −0.67) to the zone-boundary point k = (0.5, 0.5, 0). The least direct gap is 2.84 eV, at a point near k = (0, 0.5, 0). Here k is in the reciprocal axes of the conventional cell."]}, "run_times": {"this_calculation": ["The learned potential PET-MAD, first guess at the structure, which DFT may not use (40 atoms): 17 s on 4 vCPUs (AMD EPYC).", "VASP, vdW-DF2 single point (40 atoms, 4 k-points, spin-polarised, light settings): 3.5 min on 32 vCPUs (Intel Xeon).", "The learned potential PET-OMat, finite-difference Hessian to precondition DFT's relaxation, 2 runs (40 atoms): 16 to 20 s each on 4 vCPUs (AMD EPYC).", "VASP, vdW-DF2 relaxation, 2 runs (40 atoms): 11 min (18 k-points, 3 steps) and 29 min (4 k-points, 10 steps) on 32 vCPUs (AMD EPYC).", "VASP, vdW-DF2 single point with band energies (40 atoms, 15 k-points, bands at 77 k-points): 14 min on 32 vCPUs (Intel Xeon).", "Together these used 31 vCPU-hours."]}}